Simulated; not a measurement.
{"reaction": "TaF3 → TaF2 + F", "what": "Loss of F from tantalum trifluoride as a radical, in the gas", "about": "Each species is calculated as one uncharged molecule in vacuum, in its lowest form found, whatever its form in a real solid, liquid or vapour. Molecules are chosen to fill series, and some have never been made.", "series": ["Loss of F from MF3 as a radical, in the gas", "Loss of X from TaX3 as a radical, in the gas", "Loss of F from TaFₙ as a radical, in the gas"], "method": {"program": "The DFT code, in Gaussian basis sets, with all electrons and scalar relativity (X2C).", "structures": "Shapes, conformers and spins were searched with the learned potential OrbMol-v2. The lowest few of each spin were then relaxed in PBE0-D3(BJ), which also gave the harmonic vibrations. That used x2c-TZVPPall on C and H, and the energies' basis on other atoms.", "energies": "Single points on those structures, each with a search for lower electronic states, in x2c-TZVPPall (quadruple zeta from K on) with added diffuse functions, and with no counterpoise correction. Open shells are unrestricted, and so is a singlet where that lowers it. Each species has the spin that is lowest in ωB97M-V, which is the main method. ωB97M(2) is a double hybrid. Its second-order term can fail badly for a partly filled d shell, above all in the first row.", "CCSD(T)": "On restricted Hartree–Fock orbitals, in x2c-TZVPPall, plus MP2's change on going to x2c-QZVPPall with added diffuse functions. Hf to Hg instead have cc-pwCVTZ-PP and cc-pwCVQZ-PP, with core potentials. The valence is correlated, with any shells just under it, and the rest is frozen. It isn't extrapolated to a complete basis.", "thermal_terms": "An ideal gas at 1 bar, of rigid rotors with PBE0-D3(BJ)'s unscaled harmonic vibrations. The entropy of modes under about 100 cm⁻¹ is damped by Grimme's formula. Only one conformer counts, so entropies and free energies of floppy molecules are rough. All the methods share these terms, and the spin–orbit shift.", "charges_and_bond_orders": "Intrinsic charges and spin populations come from the DFT code's own form of intrinsic atomic orbitals, and bond orders are Wiberg–Mayer indices in similar orbitals.", "spin_orbit_coupling": "Its shift is that of self-consistent two-component PBE0, in a triple-zeta basis with spin–orbit core potentials on heavy atoms. A light degenerate radical has its first-order lowering instead, and a free F, Cl or Br atom has its hydride's shift plus that lowering (an atom's from the DFT code's built-in PBE atom)."}, "check_against_measurements": "On 30 measured transition metals' bond enthalpies (nearly all to F, Cl or methyl, and none of them to Zr or Hf), ωB97M-V is off by a mean of 18 kJ/mol (4.8%), and passes the marks that were set beforehand. Its changes between like molecules are 23% off, and 47 of the 49 clear ones have the right sign. The other methods' mean errors are PBE0-D3(BJ) 3.7%, r²SCAN-D4 6.2%, ωB97M(2) 5.3%, CCSD(T) 3.8% on 25. CCSD(T)'s leaves out 1 case with a free Cu atom or opposed spins, withheld by a rule made after this check showed that such values can be far off.", "check_of_the_search": "Of 139 random reactions that were searched again, with 2.5 times the effort and other random starts, 0 of 263 species and 2 of 32 saddles came out over 4 kJ/mol lower. The largest fall in a barrier was 41 kJ/mol (13%). The reaction enthalpies moved by a mean of 0.1 kJ/mol (0.04%). That leaves out 1 whose repeat hadn't ended.", "doubts": ["Some of these results are doubtful; see the notes after them."], "products_less_reactants": {"enthalpy_at_298_K_kJ_per_mol": {"ωB97M-V": 636.5, "PBE0-D3(BJ)": 601.9, "r²SCAN-D4": 618.6, "ωB97M(2)": 628.1, "CCSD(T)": 635.4}, "agreement": "The 5 values agree on its sign. They span 35 kJ/mol, or 5% of ωB97M-V's.", "its_parts_kJ_per_mol": {"ωB97M-V electronic energy": 639.7, "spin–orbit shift": -0.3, "PBE0-D3(BJ) zero-point energy": -7.8, "heating to 298 K": 5.0}, "PBE0-D3(BJ)_entropy_at_298_K_J_per_mol_K": 146, "ωB97M-V_Gibbs_energy_at_1_bar_kJ_per_mol": {"298 K": 593, "500 K": 565, "700 K": 537}, "D3(BJ)_dispersion's_part_of_PBE0's_value_kJ_per_mol": 1.4}, "the_broken_bond_in_PBE0-D3(BJ)": {"ligand": "F", "distances_Å": {"Ta–F": 1.828}, "bond_order": 0.94, "relaxed_force_constant_N_per_m": 520, "ligand's_intrinsic_charge_e": -0.43, "ligand's_Bader_charge_e": -0.68, "electronic_energy_to_part_the_unrelaxed_fragments_kJ_per_mol": 656, "their_relaxation_afterwards_kJ_per_mol": {"the rest": -51, "the ligand": 0}}, "ceilings_on_the_rate": {"method": "A rough ceiling, as no path was searched: the equilibrium constant, times the rate at which the two products would rejoin if every collision of hard spheres 5 Å across did so, and at most kT/h. A barrier to rejoining, a change of spin or the need to line up makes the real rate lower, perhaps by powers of ten. It's the forward rate alone, in the high-pressure limit, so a small molecule at a reactor's pressure can be far slower, and a surface far faster. The rates aren't checked against measurements, and an error of 10 kJ/mol changes one 8-fold at 300 °C. The methods share their entropies, whose error can be tenfold too, and isn't in the spread.", "200 °C": {"log10_of_the_rate_per_s": {"ωB97M-V": -52.8, "PBE0-D3(BJ)": -49.0, "r²SCAN-D4": -50.8, "ωB97M(2)": -51.9, "CCSD(T)": -52.7}, "spread_across_methods_in_powers_of_ten": 3.8, "in_ωB97M-V": {"set_by": "the products' parting", "ΔH_kJ_per_mol": 638, "log10_of_the_prefactor_of_exp(−ΔH/RT)_per_s": 17.6}}, "300 °C": {"log10_of_the_rate_per_s": {"ωB97M-V": -40.6, "PBE0-D3(BJ)": -37.5, "r²SCAN-D4": -39.0, "ωB97M(2)": -39.8, "CCSD(T)": -40.5}, "spread_across_methods_in_powers_of_ten": 3.2, "in_ωB97M-V": {"set_by": "the products' parting", "ΔH_kJ_per_mol": 638, "log10_of_the_prefactor_of_exp(−ΔH/RT)_per_s": 17.6}}, "400 °C": {"log10_of_the_rate_per_s": {"ωB97M-V": -32.1, "PBE0-D3(BJ)": -29.4, "r²SCAN-D4": -30.7, "ωB97M(2)": -31.4, "CCSD(T)": -32.0}, "spread_across_methods_in_powers_of_ten": 2.7, "in_ωB97M-V": {"set_by": "the products' parting", "ΔH_kJ_per_mol": 639, "log10_of_the_prefactor_of_exp(−ΔH/RT)_per_s": 17.5}}}, "species": [{"species": "TaF3", "name": "tantalum trifluoride", "formula": "F3Ta", "spin": "singlet", "spins_tried": ["singlet", "triplet"], "electronic_energies_of_other_low_spins_over_this_one_kJ_per_mol": {"triplet": {"ωB97M-V": 56.2, "PBE0-D3(BJ)": 36.5, "r²SCAN-D4": 34.1, "ωB97M(2)": 55.6}}, "starts_relaxed": {"by the learned potential": 34, "by DFT, until clearly higher": 10}, "in_PBE0-D3(BJ)": {"bonds_to_the_centre": [{"ligand": "F", "count": 3, "distances_Å": {"Ta–F": 1.828}, "bond_order": 0.94, "relaxed_force_constant_N_per_m": 520, "ligand's_intrinsic_charge_e": -0.43}], "angles_degrees": {"F–Ta–F": [120]}, "centre's_charge_e": {"intrinsic": 1.3, "Bader": 2.03}, "dipole_moment_D": 0.0, "highest_filled_level_eV": -5.94, "orbital_gap_eV": 3.76, "zero_point_energy_kJ_per_mol": 16.0, "entropy_at_298_K_J_per_mol_K": 306, "strongest_harmonic_infrared_bands_[cm⁻¹,km/mol]": [[167, 7], [729, 264]], "atoms_Å": "Ta 0.000 0.000 0.000; F 0.412 -1.777 0.110; F -1.654 0.521 -0.578; F 1.242 1.256 0.468"}}, {"species": "TaF2", "name": "tantalum difluoride", "formula": "F2Ta", "spin": "quartet", "⟨S²⟩_in_ωB97M-V": 3.754, "spins_tried": ["doublet", "quartet"], "electronic_energies_of_other_low_spins_over_this_one_kJ_per_mol": {"broken-symmetry doublet (a mixture of spins, with ⟨S²⟩ = 1.10 in ωB97M-V)": {"ωB97M-V": 0.3, "PBE0-D3(BJ)": 24.3, "r²SCAN-D4": 12.3, "ωB97M(2)": 17.1}}, "starts_relaxed": {"by the learned potential": 18, "by DFT, until clearly higher": 6}, "in_PBE0-D3(BJ)": {"bonds_to_the_centre": [{"ligand": "F", "count": 2, "distances_Å": {"Ta–F": 1.874}, "bond_order": 0.84, "relaxed_force_constant_N_per_m": 443, "ligand's_intrinsic_charge_e": -0.5}], "angles_degrees": {"F–Ta–F": [180]}, "centre's_charge_e": {"intrinsic": 1.0, "Bader": 1.45}, "centre's_intrinsic_spin_population": 3.06, "dipole_moment_D": 0.01, "highest_filled_level_eV": -6.04, "orbital_gap_eV": 3.34, "zero_point_energy_kJ_per_mol": 8.2, "entropy_at_298_K_J_per_mol_K": 293, "strongest_harmonic_infrared_bands_[cm⁻¹,km/mol]": [[648, 223]], "atoms_Å": "Ta 0.000 0.000 0.000; F 1.755 -0.151 0.638; F -1.753 0.158 -0.642"}}, {"species": "F", "name": "fluorine atom", "formula": "F", "smiles": "[F]", "spin": "doublet", "⟨S²⟩_in_ωB97M-V": 0.752}], "notes_on_the_results": {"doubts": ["ωB97M-V is 6% from this reaction's measured enthalpy, which is 602 kJ/mol by the data of Hildenbrand, Thermochemistry of Gaseous Compounds of Metals, SRI report AD-A065763. Either may be at fault.", "In ωB97M-V the broken-symmetry doublet (a mixture of spins, with ⟨S²⟩ = 1.10 in ωB97M-V) of TaF2 is only 0 kJ/mol higher, which is too little to be sure of its spin."]}, "run_times": ["search over shapes, conformers and spins, with the learned potential OrbMol-v2, 2 runs (3 to 4 atoms): 15 to 16 s each on 4 vCPUs (AMD EPYC).", "PBE0-D3(BJ) relaxations and vibrations, in the DFT code, 3 runs (1 to 4 atoms): 4 to 1,243 s each on 4 vCPUs (AMD EPYC).", "single points in four functionals, with PBE0's charges and bond orders, in the DFT code, 5 runs (1 to 4 atoms): 3 to 195 s each on 4 vCPUs (AMD EPYC).", "PBE0 single points without and with spin–orbit coupling, in the DFT code, 3 runs (2 to 4 atoms): 3 to 28 s each on 4 vCPUs (AMD EPYC).", "CCSD(T) in a triple-zeta basis, and MP2 in a quadruple-zeta one, in the DFT code, 2 runs (3 to 4 atoms): 21 to 23 s each on 8 vCPUs (AMD EPYC).", "CCSD(T) in a triple-zeta basis, and MP2 in a quadruple-zeta one, in the DFT code (1 atoms): 4 s on 4 vCPUs (AMD EPYC).", "PBE0-D3(BJ) single points of the two unrelaxed fragments, in the DFT code (3 atoms): 7 s on 4 vCPUs (AMD EPYC)."]}